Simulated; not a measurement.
{"formula": "BaAg2NiF6", "space_group": "P2_1/c", "property": "magnetic ordering temperature, exchange couplings and magnons", "method": {"name": "r²SCAN+U (U = 2.4 eV on Ni) fit to collinear orders' energies, with a classical Monte Carlo", "program": "The DFT code and UppASD 6.0.2", "known_error": "On oxides and fluorides with a U it was mostly too low, and came within a quarter of the measured ordering temperature for 7 of 9 in our first test but only 1 of 11 in a second, where it gave 0.1 to 2 times the measured one, and it was far too high for a ferromagnetic iodide."}, "notes": ["These values belong to the calculated collinear order, which may well not be the real one, and another order would have others.", "The couplings are from the energies of collinear orders, with the relaxed crystal held. 17 runs were made, in cells of up to 40 atoms. The k-meshes have 16 to 36 points.", "The model leaves out anisotropy, which can hold a collinear order against a small gain.", "The Curie–Weiss temperature is much rougher than an ordering temperature, and can have the wrong sign where couplings compete.", "A coupling's neighbours are the number of such pairs that an atom of its first site has, on average.", "With the same couplings, quantum spins S would have mean-field and Curie–Weiss temperatures (S + 1)/S times as large as these classical ones.", "With a U the couplings and magnons may still be too strong. Classical spins order too low, which can hide that in the temperature.", "The remaining notes are on the crystal's structure and ground state.", "In our tests on five chlorides and bromides, the gap in r²SCAN with a U was up to 1.5 eV too narrow. We have tested no fluoride, whose gap may be several eV too narrow.", "r²SCAN+U can choose the wrong magnetic order, or give one to a crystal that really has none."], "caution": "Some of these results are doubtful; see the notes after them.", "values": {"curie_temperature_K": null, "mean_field_temperature_K": null, "curie_weiss_temperature_K": -0.51, "model_keeps_the_order": false, "magnon_bandwidth_meV": null, "mean_spins_with_what_they_induce_μB": {"Ni": 2.0}, "chief_couplings": [{"pair": "Ni–Ni", "distance_Å": 5.85, "neighbours": 2, "J_meV": -0.01}, {"pair": "Ni–Ni", "distance_Å": 5.93, "neighbours": 4, "J_meV": 0.0}, {"pair": "Ni–Ni", "distance_Å": 6.08, "neighbours": 4, "J_meV": -0.01}, {"pair": "Ni–Ni", "distance_Å": 6.13, "neighbours": 2, "J_meV": 0.01}, {"pair": "Ni–Ni", "distance_Å": 8.47, "neighbours": 2, "J_meV": -0.03}, {"pair": "Ni–Ni", "distance_Å": 8.52, "neighbours": 2, "J_meV": -0.01}]}, "structure": {"cell": {"a": 5.847, "b": 6.128, "c": 10.158, "beta": 123.03}, "sites": [["Ag", "4e", 0.2766, 0.0671, 0.7528], ["Ba", "2a", 0, 0, 0], ["Ni", "2d", 0.5, 0, 0.5], ["F", "4e", 0.1511, 0.0819, 0.2907], ["F", "4e", 0.2903, 0.6601, 0.0697], ["F", "4e", 0.4413, 0.2234, 0.0861]], "relaxed_in": "r²SCAN+U (U = 2.4 eV on Ni)", "starting_structure": "a calculated one from the Alexandria database"}, "ground_state": {"method": "r²SCAN+U", "program": "dft", "energy_above_hull_meV_per_atom": 77, "magnetic_order": "ferromagnetic", "kind_of_order_is_decided_in_this_method": false}, "notes_on_the_results": {"notes": ["They are fitted to E = −Σ J e·e over pairs of unit vectors, so a positive J favours parallel spins. There are 6 couplings, out to 8.5 Å, which take in those of longer bonds. The fit has no separate term for one bond within that reach, at 8.47 Å, so its coupling is either missing or taken in by others. The fit misses the energies by 0.00 meV per spin, where those energies span 0.15 meV per spin. One of the orders lies 0.15 meV per spin below the calculated order.", "All of one atom's couplings add up to: Ni −0.13 meV.", "Cooled in UppASD, the model ends in another collinear order, 0.15 meV per spin below this order. In that state the Ni–Ni pairs at 6.08 Å that are parallel in this order have a mean cosine of −1.00, and the Ni–Ni pairs at 8.47 Å that are parallel in this order have a mean cosine of −1.00.", "In a classical Monte Carlo (UppASD) the cooled state orders at 0.50 K, against 0.63 K in mean field. Since that state isn't the collinear order that was calculated, neither of its temperatures is given as a value.", "The remaining notes are on the crystal's structure and ground state.", "The magnetic order is undecided, since the lowest states are too close to rank with confidence."]}, "run_times": {"this_property": ["r²SCAN+U single point, 16 runs (spin-polarised): from 13 s (20 atoms, 36 k-points) to 36 s (40 atoms, 16 k-points) on 16 vCPUs (AMD EPYC), summing to 6.6 min.", "r²SCAN+U single point (20 atoms, 36 k-points, spin-polarised): 37 s on 4 vCPUs (Intel Xeon).", "UppASD, classical Heisenberg Monte Carlo temperature scan with the model's ground state (2 spins and 16 couplings per cell, supercells of some thousands of spins): 21 s on 16 vCPUs (Intel Xeon).", "Together these used 1.9 vCPU-hours."]}}